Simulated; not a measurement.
{"material": "amorphous SiO₂/largely crystalline HfO₂ with an oxide layer of 75% P and 25% Li", "family": "dipole layers between amorphous silica and largely crystalline hafnia", "design": {"dopant": "Li", "codopant": "P", "share": 75}, "added_cations_1e14_per_cm2": {"Li": 1.81, "P": 5.44}, "method": "Learned potentials made this structure. NEP89 quenched the two films, and PET-MAD relaxed them, and then, with every mass set to 25 u, melted the middle of the stack at 5000 K, held it at 3200 K for 4.5 ps, cooled it to 1400 K in 9 ps and then to 100 K, and relaxed it. r²SCAN at 500 eV (PAW, Γ point, dipole correction) then relaxed it for up to 12 steps, towards 0.12 eV/Å. Atoms tagged 0 stayed where the potentials put them, and those tagged 2 moved as one body. The undoped stacks' and crystalline oxides' values were calculated beforehand in the DFT code, with the same PAW files. A threshold shift is the vacuum step of a blank, which is the same stack with a layer of HfO₂, less this stack's. In trials with P alone, no chain of bonds joined the silica to the hafnia in 3 of 16 cells. The shift of such a cell is that of two separate faces with the oxide between them, and not of a bonded gate stack.", "check_against_measurements": "This method missed its check: for six elements, differences between mean shifts were 0.32 V off, where 0.25 was allowed and predicting no change gives 0.44. That supports a large change's direction, and not its size. The other quantities are unchecked. No measured shift was compared for Li. No measured shift was compared for P.", "limits": "There is no silicon channel, gate metal or fixed charge, and the layer was put at the interface by hand. The potentials have no explicit long-range electrostatics. PET-MAD's energies favour large dipoles more than r²SCAN's do, so it probably exaggerates differences between layers. The slab's free faces can set its gap. The melt's height is fixed by an assumed volume for each oxide, which the added thickness mostly repeats.", "note": "This is one small glass. Its step scatters from glass to glass by 0.6 to 1.2 V, depending on the layer, so only the mean of many is a prediction. A state's shares are as the DFT code divides it among the atoms, and another division would give other shares.", "zero_of_the_shifts": "The blank only adds HfO₂ to HfO₂, which should shift nothing, yet its vacuum step lies 0.26 ± 0.05 V from that of the stack with no layer, for an unknown cause. So the zero of these shifts is unsure by about that much, and those from the blank were mostly more negative than the measured ones.", "threshold_shift_of_all_cells_V": {"mean": -0.681, "standard_error": 0.123, "cells": 127, "mean_from_the_stack_with_no_layer": -0.417}, "r2SCAN": {"vacuum_step_hafnia_less_silica_eV": -1.827, "slab_gap_eV": 3.619, "highest_filled_state_shares": {"O": 0.95, "Si": 0.0, "Hf": 0.0, "P": 0.05, "Li": 0.01}, "lowest_empty_state_shares": {"O": 0.39, "Si": 0.0, "Hf": 0.61, "P": 0.0, "Li": 0.0}, "threshold_shift_V": -0.014, "largest_force_left_eV_per_angstrom": 0.115, "dopants": {"Li": {"effective_coordination_number": 2.76, "oxygen_bond_angstrom": 1.871, "share_of_its_oxygens_on_Si": 0.33, "share_of_its_oxygens_on_Hf": 0.0}, "P": {"effective_coordination_number": 3.81, "oxygen_bond_angstrom": 1.534, "share_of_its_oxygens_on_Si": 0.0, "share_of_its_oxygens_on_Hf": 0.62}}, "Si_O_Si_bridges": 48, "oxygens_on_one_Si": 0, "O_O_bonds": 0}, "structure_from_the_learned_potentials": {"cell_angstrom": [10.5, 10.5, 30.0], "elements": "O Si O Si O O Si Si O Si O Si O O O O Si O O O O Si Si O O O Si O O O O O Si O O O O Si O O O O Si O O Si Si Si O O O Si O O Si O O O O O O Si Si O O O O O Si Si Si Si O Hf O O Hf O O O Hf Hf O O O Hf O Hf O Hf O O Hf O O O O Hf O O O O O Hf Hf O O Hf Hf O O Hf Hf O Hf O O Hf O O O O O O O O Hf O Hf O Hf O O O O O O Hf O O O Hf Hf Hf P P O O O P O O O Li O Li O O O P P O O O O O P O", "tags": "001110000111110001010111100110010101011101101011111100110110000000000011112222222112121111212222121111112121222222222121111222211122121211112111111111111111111111111111", "positions_angstrom": [[10.264, 2.8, 5.558], [2.263, 7.018, 7.102], [4.168, 5.773, 12.831], [7.714, 0.496, 12.15], [4.169, 7.362, 10.797], [3.798, 2.827, 8.347], [10.419, 5.594, 7.598], [8.931, 3.667, 6.067], [3.517, 6.931, 6.099], [4.891, 7.145, 12.246], [5.585, 1.864, 9.93], [4.172, 2.653, 9.906], [8.058, 4.556, 11.88], [4.957, 10.024, 10.917], [2.628, 7.058, 8.683], [5.298, 7.05, 7.923], [6.586, 6.3, 8.515], [9.245, 0.231, 12.667], [7.691, 7.498, 8.58], [8.801, 6.708, 10.781], [1.378, 5.684, 6.919], [0.057, 1.118, 12.222], [5.0, 10.049, 12.548], [8.849, 2.692, 9.975], [0.578, 0.375, 10.892], [4.754, 1.205, 6.406], [3.985, 2.627, 6.743], [7.436, 0.075, 10.578], [1.474, 1.249, 13.06], [5.816, 10.239, 8.376], [1.142, 0.468, 6.188], [4.63, 8.541, 13.058], [9.658, 3.0, 8.628], [4.02, 0.774, 13.025], [2.437, 2.69, 6.194], [2.958, 3.424, 12.751], [10.167, 6.987, 8.374], [7.476, 5.929, 11.267], [4.263, 4.096, 10.642], [6.534, 10.335, 13.036], [7.506, 3.908, 5.28], [1.627, 8.359, 10.68], [5.97, 0.282, 9.895], [3.308, 9.922, 7.498], [10.079, 2.674, 12.141], [5.055, 7.336, 6.336], [0.625, 9.498, 10.064], [9.067, 7.547, 9.43], [6.538, 5.621, 9.972], [7.517, 2.106, 12.192], [9.607, 8.959, 9.943], [3.34, 4.738, 11.836], [1.452, 8.335, 6.594], [1.031, 9.946, 8.595], [2.631, 7.122, 10.298], [3.07, 1.798, 10.783], [5.306, 8.948, 6.112], [2.247, 5.697, 11.055], [6.49, 6.817, 12.213], [5.923, 6.235, 5.47], [10.247, 4.506, 8.78], [1.723, 9.815, 7.173], [6.281, 4.722, 6.042], [6.855, 5.044, 7.531], [4.933, 3.802, 6.114], [8.547, 2.899, 7.449], [9.44, 5.187, 6.376], [0.447, 2.175, 8.043], [0.943, 2.064, 6.473], [4.836, 10.209, 7.071], [2.905, 1.808, 12.42], [8.617, 3.091, 11.544], [10.053, 2.298, 15.393], [0.642, 9.196, 19.397], [0.615, 6.349, 24.656], [0.609, 8.79, 24.718], [9.364, 2.402, 24.295], [2.36, 6.398, 22.698], [4.11, 6.347, 24.655], [2.361, 1.15, 22.714], [2.36, 7.644, 24.287], [4.174, 4.09, 18.998], [6.571, 1.988, 18.243], [9.361, 9.123, 22.905], [7.537, 7.577, 19.824], [5.863, 2.402, 24.295], [4.168, 10.475, 21.104], [5.951, 1.297, 20.687], [7.646, 5.412, 21.181], [2.399, 6.421, 20.58], [5.858, 6.402, 22.697], [2.34, 10.399, 19.199], [0.614, 4.985, 23.179], [2.361, 3.868, 22.898], [7.612, 8.79, 24.72], [0.612, 3.547, 24.714], [7.509, 10.47, 21.094], [9.361, 7.646, 24.288], [9.271, 5.028, 19.173], [4.724, 6.26, 18.534], [6.974, 10.241, 17.075], [5.463, 0.042, 18.996], [6.16, 4.509, 19.318], [9.288, 6.534, 20.555], [4.111, 10.237, 23.196], [9.221, 10.01, 19.113], [9.364, 6.398, 22.701], [0.54, 3.975, 19.205], [7.613, 10.238, 23.198], [5.863, 3.873, 22.9], [7.613, 1.105, 24.672], [2.362, 2.4, 24.296], [0.611, 10.237, 23.196], [9.365, 3.868, 22.896], [7.615, 4.984, 23.177], [0.615, 1.103, 24.672], [4.11, 8.789, 24.716], [9.194, 1.022, 20.55], [4.113, 1.103, 24.671], [0.849, 9.05, 17.223], [4.11, 5.191, 20.969], [10.358, 6.842, 13.792], [1.235, 2.724, 20.534], [5.863, 9.127, 22.908], [7.615, 3.547, 24.71], [5.862, 1.154, 22.714], [5.861, 7.645, 24.287], [2.348, 4.992, 19.069], [7.938, 8.63, 18.059], [9.592, 2.401, 19.127], [4.111, 4.984, 23.179], [2.36, 9.123, 22.905], [4.312, 2.522, 20.394], [9.362, 1.149, 22.715], [4.39, 7.714, 20.736], [7.61, 6.35, 24.651], [2.277, 7.868, 19.237], [2.55, 1.344, 20.584], [0.319, 7.851, 20.832], [0.559, 0.113, 21.001], [4.111, 3.546, 24.712], [7.893, 3.567, 18.823], [3.898, 9.09, 19.419], [5.926, 6.291, 20.488], [0.422, 5.919, 14.773], [3.683, 2.319, 16.842], [6.616, 7.317, 17.292], [9.851, 7.542, 18.405], [8.464, 3.637, 16.867], [9.84, 3.554, 16.156], [4.783, 1.059, 16.768], [3.031, 2.318, 18.253], [4.568, 6.519, 16.001], [1.201, 1.644, 15.026], [0.604, 5.31, 20.96], [3.569, 5.463, 14.915], [0.469, 3.838, 17.178], [9.819, 4.805, 15.162], [7.576, 2.47, 20.616], [5.995, 0.703, 17.681], [5.073, 7.113, 17.25], [9.048, 8.413, 16.335], [2.836, 2.084, 15.667], [1.765, 5.298, 14.669], [4.509, 3.615, 16.941], [0.506, 6.705, 16.284], [10.374, 7.937, 16.928], [4.513, 8.528, 17.585]]}, "structure_after_r2SCAN": {"cell_angstrom": [10.5, 10.5, 30.0], "elements": "O Si O Si O O Si Si O Si O Si O O O O Si O O O O Si Si O O O Si O O O O O Si O O O O Si O O O O Si O O Si Si Si O O O Si O O Si O O O O O O Si Si O O O O O Si Si Si Si O Hf O O Hf O O O Hf Hf O O O Hf O Hf O Hf O O Hf O O O O Hf O O O O O Hf Hf O O Hf Hf O O Hf Hf O Hf O O Hf O O O O O O O O Hf O Hf O Hf O O O O O O Hf O O O Hf Hf Hf P P O O O P O O O Li O Li O O O P P O O O O O P O", "tags": "001110000111110001010111100110010101011101101011111100110110000000000011112222222112121111212222121111112121222222222121111222211122121211112111111111111111111111111111", "positions_angstrom": [[10.264, 2.8, 5.558], [2.263, 7.018, 7.102], [4.164, 5.769, 12.824], [7.709, 0.496, 12.15], [4.164, 7.354, 10.792], [3.798, 2.827, 8.347], [10.419, 5.594, 7.598], [8.931, 3.667, 6.067], [3.517, 6.931, 6.099], [4.888, 7.142, 12.236], [5.583, 1.86, 9.942], [4.171, 2.65, 9.903], [8.055, 4.554, 11.876], [4.956, 10.008, 10.908], [2.628, 7.058, 8.683], [5.298, 7.05, 7.923], [6.586, 6.3, 8.515], [9.24, 0.235, 12.676], [7.691, 7.498, 8.58], [8.794, 6.706, 10.774], [1.378, 5.684, 6.919], [0.052, 1.113, 12.219], [4.992, 10.04, 12.538], [8.838, 2.692, 9.968], [0.587, 0.357, 10.907], [4.754, 1.205, 6.406], [3.985, 2.627, 6.743], [7.435, 0.074, 10.579], [1.468, 1.269, 13.057], [5.816, 10.239, 8.376], [1.142, 0.468, 6.188], [4.616, 8.534, 13.052], [9.658, 3.0, 8.628], [4.009, 0.764, 13.008], [2.437, 2.69, 6.194], [2.951, 3.418, 12.735], [10.167, 6.987, 8.374], [7.474, 5.927, 11.264], [4.267, 4.093, 10.64], [6.524, 10.332, 13.031], [7.506, 3.908, 5.28], [1.624, 8.35, 10.68], [5.969, 0.28, 9.894], [3.308, 9.922, 7.498], [10.078, 2.667, 12.117], [5.055, 7.336, 6.336], [0.624, 9.49, 10.061], [9.068, 7.549, 9.427], [6.535, 5.622, 9.971], [7.516, 2.104, 12.192], [9.604, 8.962, 9.937], [3.334, 4.733, 11.824], [1.452, 8.335, 6.594], [1.031, 9.946, 8.595], [2.626, 7.117, 10.294], [3.059, 1.794, 10.766], [5.306, 8.948, 6.112], [2.24, 5.69, 11.047], [6.484, 6.817, 12.207], [5.923, 6.235, 5.47], [10.247, 4.506, 8.78], [1.723, 9.815, 7.173], [6.281, 4.722, 6.042], [6.855, 5.044, 7.531], [4.933, 3.802, 6.114], [8.547, 2.899, 7.449], [9.44, 5.187, 6.376], [0.447, 2.175, 8.043], [0.943, 2.064, 6.473], [4.836, 10.209, 7.071], [2.898, 1.803, 12.4], [8.612, 3.089, 11.535], [10.034, 2.587, 15.217], [0.713, 9.366, 19.223], [0.682, 6.504, 24.508], [0.676, 8.946, 24.569], [9.431, 2.558, 24.146], [2.427, 6.553, 22.549], [4.177, 6.503, 24.506], [2.428, 1.306, 22.565], [2.427, 7.799, 24.138], [4.222, 4.262, 18.89], [6.638, 2.121, 18.189], [9.428, 9.278, 22.756], [7.604, 7.712, 19.608], [5.93, 2.558, 24.147], [4.236, 10.624, 20.951], [6.033, 1.445, 20.537], [7.716, 5.575, 21.027], [2.437, 6.602, 20.43], [5.925, 6.557, 22.548], [2.418, 10.562, 19.047], [0.681, 5.141, 23.031], [2.428, 4.024, 22.749], [7.679, 8.946, 24.571], [0.679, 3.703, 24.565], [7.577, 10.612, 20.947], [9.428, 7.802, 24.139], [9.351, 5.194, 19.038], [4.852, 6.423, 18.362], [7.056, 10.442, 16.9], [5.588, 0.124, 18.866], [6.205, 4.654, 19.224], [9.354, 6.692, 20.406], [4.178, 10.392, 23.047], [9.276, 10.171, 18.95], [9.431, 6.554, 22.552], [0.615, 4.132, 19.072], [7.68, 10.394, 23.049], [5.93, 4.028, 22.752], [7.68, 1.261, 24.524], [2.429, 2.556, 24.147], [0.678, 10.393, 23.048], [9.432, 4.024, 22.747], [7.682, 5.14, 23.028], [0.682, 1.259, 24.524], [4.177, 8.944, 24.567], [9.262, 1.163, 20.4], [4.18, 1.258, 24.522], [0.918, 9.29, 17.065], [4.162, 5.361, 20.816], [10.363, 7.006, 13.588], [1.326, 2.885, 20.4], [5.93, 9.282, 22.759], [7.682, 3.703, 24.562], [5.929, 1.31, 22.565], [5.928, 7.8, 24.138], [2.405, 5.185, 18.926], [8.012, 8.791, 17.843], [9.656, 2.577, 19.02], [4.178, 5.14, 23.03], [2.428, 9.279, 22.756], [4.385, 2.666, 20.255], [9.43, 1.305, 22.566], [4.447, 7.871, 20.581], [7.677, 6.506, 24.502], [2.342, 8.036, 19.076], [2.627, 1.497, 20.438], [0.399, 7.996, 20.654], [0.623, 0.262, 20.845], [4.178, 3.701, 24.563], [7.951, 3.747, 18.75], [3.964, 9.242, 19.261], [5.996, 6.46, 20.333], [0.412, 6.11, 14.598], [3.748, 2.483, 16.744], [6.666, 7.535, 17.044], [9.942, 7.71, 18.187], [8.459, 3.826, 16.783], [9.816, 3.805, 16.037], [4.832, 1.214, 16.704], [3.049, 2.502, 18.136], [4.578, 6.677, 15.842], [1.223, 1.977, 14.918], [0.659, 5.46, 20.822], [3.505, 5.637, 14.778], [0.469, 4.045, 17.046], [9.749, 5.117, 15.129], [7.653, 2.622, 20.524], [6.074, 0.853, 17.569], [5.128, 7.285, 17.065], [9.143, 8.623, 16.133], [2.91, 2.255, 15.566], [1.697, 5.374, 14.476], [4.598, 3.757, 16.856], [0.658, 6.997, 16.029], [10.471, 8.162, 16.732], [4.552, 8.689, 17.418]]}, "run_times": ["melt and quench of 2 cells with the learned potential PET-MAD, 64 runs (168 atoms): 2,181 to 4,657 s each on 4 vCPUs (AMD EPYC, Intel Xeon).", "r²SCAN relaxation, 128 runs (168 atoms): 106 to 568 s each on 16 vCPUs (AMD EPYC, Intel Xeon).", "HSE06 single point, 4 runs (168 atoms): 390 to 736 s each on 16 vCPUs (AMD EPYC, Intel Xeon)."]}